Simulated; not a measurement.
{"material": "YGa₂ on GaN(000-1)", "family": "contacts to nitride semiconductors", "design": {"semiconductor": "GaN", "face": "(000-1)", "contact": "YGa2"}, "name": "YGa₂ on GaN(000-1)", "semiconductor": "GaN", "semiconductor_face": "(000-1)", "contact": "YGa2", "contact_structure": "relaxed from COD 1523117", "contact_space_group": "P6/mmm", "spin": "none, so any magnetic order is left out", "terminating_element": null, "segregated_element": null, "method": "Periodic cells of alternating semiconductor and contact, each with two interfaces and its own orientation of the contact, which takes the strain. The learned potential PET-MAD chose each cell's endings and arrangement. Our DFT code then relaxed all but the semiconductor's middle in r²SCAN (PAW, 480 eV). A barrier joins r²SCAN's Fermi level to the bulk's HSE06 band edges through the electrostatic potential in that middle, with spin–orbit coupling in the valence edge. It is the named face's, and the interface energy is the mean of that face's and the opposite one's. The interface energy is against the bulk semiconductor and the strained contact, whose strain energy is the learned potential's, at the chemical potentials given, which are in the middle of any range that is left free, and against the pure element for any added atoms. That with no reservoir has each cell at the potentials that favour it least, of those that the two crystals allow. A relaxation has settled once its forces are under 0.12 eV/Å and the next step promises under 0.03 eV, or once they are under 0.35 eV/Å and two steps have gained under 0.03 eV.", "check_against_measurements": {"summary": "This method failed its comparison with measurements on such contacts. Against published electron barriers of 13 contacts on GaN and AlN, it was 1.16 eV off (root mean square), though studies of n-type and p-type layers differ by more than that among themselves. Within one study, the difference between two contacts was 1.00 eV off, which is worse than the 0.42 eV of predicting none. AlGaN₂, BN, most compounds and interface energies are unchecked. That comparison came before the search was made to favour stoichiometric faces, and a rerun of most of its cases was still worse than predicting none. The calculated gaps of GaN and AlN are 3.15 and 5.61 eV, against a measured 3.43 (Liu et al., MRS Proceedings) and 6.02 (Physical Review B 82, 075208, 2010). So these values are this method's, and aren't known to be a real contact's.", "properties": {}}, "notes": ["on this polar face the barrier is rough, as the potential's slope in the semiconductor's middle is followed in a straight line to the face", "every interface is clean and at 0 K; the search lets the outer 3 to 4 Å of each crystal mix, which for a reactive metal can take up most or all of the contact, as that may be only 11 Å thick", "the search is short and can miss the lowest arrangement, and the barriers have no image lowering or band bending", "the k-mesh is shifted to leave out the zone's centre, so states at a band's very edge aren't sampled; a negative barrier means that the Fermi level lies in the band, and its size is rough", "VASP supplied the band edges' small steps from the k-mesh to the true extrema, and the spin–orbit shift", "in choosing the cells, any more or less N than a stoichiometric face has was priced at whichever end of the semiconductor's range of chemical potentials favours it least", "the search could add or remove outer atoms, so the element that meets the contact needn't be the one that usually ends this face"], "electron_barrier_eV": 0.47, "hole_barrier_eV": 2.68, "hse06_band_gap_eV": 3.15, "interface_energy_J_per_m2": 1.07, "interface_energy_with_no_reservoir_J_per_m2": 1.95, "values_are": "means over the cells", "cells_without_a_result": 0, "barrier_standard_error_eV": 0.19, "barrier_standard_error_is": "from the 0.27 eV by which such a contact's cells usually scatter", "chemical_potentials_against_the_elements_eV": {"Ga": -0.59, "N": -0.72, "Y": -1.18}, "cells": [{"contact_face": "(11-20)", "contact_strains_percent": [1.9, 1.0], "area_angstrom2": 61.6, "formula": "Ga84N62Y16", "electron_barrier_eV": 0.39, "hole_barrier_eV": 2.76, "interface_energy_J_per_m2": 1.03, "rough_electron_barrier_at_the_opposite_face_eV": 1.16, "k_mesh": [4, 4, 1], "largest_force_eV_per_angstrom": 0.071, "relaxation_settled": true, "thickest_mixed_layer_angstrom": 0.0, "contact_atoms": 39, "contact_atoms_over_3.6_angstrom_from_the_semiconductors": 25, "structure_from_the_learned_potential": {"lattice_angstrom": [[6.377, 5.523, 0.0], [-7.971, 2.761, 0.0], [0.201, -3.019, 37.185]], "species": ["Y", "Ga", "Y", "Ga", "Ga", "Ga", "Ga", "Y", "Y", "Ga", "Ga", "Ga", "Ga", "N", "N", "N", "N", "Ga", "N", "N", "Ga", "Ga", "Ga", "Ga", "Ga", "Ga", "N", "N", "N", "N", "Ga", "N", "N", "N", "Ga", "Ga", "Ga", "Ga", "Ga", "Ga", "Ga", "N", "N", "N", "N", "N", "N", "N", "Ga", "Ga", "Ga", "Ga", "Ga", "Ga", "Ga", "N", "N", "N", "N", "N", "N", "N", "Ga", "Ga", "Ga", "Ga", "Ga", "Ga", "Ga", "N", "N", "N", "N", "N", "N", "N", "Ga", "Ga", "Ga", "Ga", "Ga", "Ga", "Ga", "N", "N", "N", "N", "N", "N", "N", "Ga", "Ga", "Ga", "Ga", "Ga", "Ga", "Ga", "N", "N", "N", "N", "N", "N", "N", "Ga", "Ga", "Ga", "Ga", "Ga", "Ga", "Ga", "N", "N", "N", "N", "N", "N", "N", "Ga", "Ga", "Ga", "Ga", "Ga", "Ga", "Ga", "N", "N", "N", "N", "N", "N", "N", "Y", "Y", "Y", "Y", "Ga", "Ga", "Ga", "Ga", "Ga", "Ga", "Y", "Y", "Ga", "Ga", "Ga", "Ga", "Y", "Y", "Ga", "Ga", "Ga", "Ga", "Y", "Y", "Ga", "Ga", "Ga", "Ga", "Y", "Y"], "cartesian_positions_angstrom": [[2.593, 5.721, -13.995], [-3.703, 3.507, -13.714], [-0.658, 2.984, -13.863], [-1.938, 7.989, -13.635], [2.386, 2.465, -13.429], [-0.397, 6.074, -13.333], [-1.756, 0.96, -12.145], [-3.134, 5.678, -11.34], [-4.887, 2.698, -11.146], [-0.048, 5.536, -10.722], [1.562, 2.775, -10.78], [3.021, 5.422, -10.706], [-1.592, 2.852, -10.694], [0.004, 3.708, -10.098], [-3.165, 3.715, -10.125], [-6.516, 3.767, -10.042], [3.135, 3.655, -10.056], [-0.205, 0.124, -10.311], [-1.547, 6.52, -10.013], [1.542, 6.337, -9.998], [-3.196, 3.699, -8.172], [-6.36, 3.697, -8.084], [3.192, 3.669, -8.111], [0.012, 3.68, -8.087], [-1.594, 6.417, -8.068], [1.582, 6.431, -8.063], [0.015, -0.008, -7.447], [-1.602, 2.764, -7.498], [-4.771, 2.763, -7.491], [3.193, 5.515, -7.468], [-1.59, 0.911, -8.061], [-3.196, 5.514, -7.471], [1.596, 2.767, -7.46], [-0.004, 5.505, -7.443], [-4.776, 2.764, -5.517], [-3.192, 5.517, -5.511], [-1.598, 2.765, -5.51], [-0.002, 5.518, -5.489], [0.006, -0.001, -5.48], [1.595, 2.764, -5.5], [3.19, 5.518, -5.493], [-6.37, 3.682, -4.879], [3.19, 3.68, -4.876], [-3.187, 3.679, -4.881], [-1.599, 6.439, -4.876], [-1.594, 0.923, -4.883], [-0.004, 3.675, -4.876], [1.596, 6.444, -4.882], [-6.377, 3.682, -2.917], [3.188, 3.682, -2.917], [-3.188, 3.682, -2.917], [-1.594, 6.443, -2.917], [-1.594, 0.92, -2.917], [0.0, 3.682, -2.917], [1.594, 6.443, -2.917], [-4.783, 2.761, -2.277], [-3.188, 5.522, -2.277], [-1.594, 2.761, -2.277], [0.0, 5.522, -2.277], [0.0, 0.0, -2.277], [1.594, 2.761, -2.277], [3.188, 5.522, -2.277], [-4.783, 2.761, -0.32], [-3.188, 5.522, -0.32], [-1.594, 2.761, -0.32], [0.0, 5.522, -0.32], [0.0, 0.0, -0.32], [1.594, 2.761, -0.32], [3.188, 5.522, -0.32], [-6.377, 3.682, 0.32], [3.188, 3.682, 0.32], [-3.188, 3.682, 0.32], [-1.594, 6.443, 0.32], [-1.594, 0.92, 0.32], [0.0, 3.682, 0.32], [1.594, 6.443, 0.32], [-6.377, 3.682, 2.277], [3.188, 3.682, 2.277], [-3.188, 3.682, 2.277], [-1.594, 6.443, 2.277], [-1.594, 0.92, 2.277], [0.0, 3.682, 2.277], [1.594, 6.443, 2.277], [-4.783, 2.761, 2.917], [-3.188, 5.522, 2.917], [-1.594, 2.761, 2.917], [0.0, 5.522, 2.917], [0.0, 0.0, 2.917], [1.594, 2.761, 2.917], [3.188, 5.522, 2.917], [-4.778, 2.764, 4.86], [-3.189, 5.528, 4.855], [-1.59, 2.767, 4.857], [-0.005, 5.524, 4.86], [-0.001, 0.003, 4.86], [1.599, 2.766, 4.864], [3.187, 5.521, 4.855], [-6.376, 3.682, 5.51], [3.196, 3.684, 5.53], [-3.182, 3.691, 5.514], [-1.602, 6.444, 5.522], [-1.602, 0.924, 5.506], [0.003, 3.684, 5.52], [1.592, 6.439, 5.505], [1.586, 6.435, 7.432], [-1.616, 0.93, 7.432], [-3.166, 3.695, 7.444], [-1.619, 6.449, 7.456], [-6.371, 3.682, 7.442], [0.01, 3.685, 7.458], [3.204, 3.684, 7.47], [-4.755, 2.752, 8.058], [-0.024, 0.015, 8.078], [1.612, 2.764, 8.093], [-0.021, 5.541, 8.104], [-1.585, 2.756, 8.109], [3.174, 5.528, 8.127], [-3.189, 5.517, 8.187], [-4.677, 2.768, 9.96], [-0.029, 0.08, 9.985], [-0.087, 5.547, 10.019], [1.639, 2.693, 10.017], [-1.535, 2.75, 10.038], [3.137, 5.584, 10.049], [-3.186, 5.45, 10.143], [-6.322, 3.628, 10.583], [0.034, 3.692, 10.675], [-3.134, 3.615, 10.813], [1.53, 6.433, 10.822], [-1.611, 6.549, 10.841], [-1.65, 0.919, 10.848], [3.183, 3.736, 10.874], [-6.166, 2.167, 12.311], [4.815, 4.601, 12.393], [1.327, 4.302, 12.394], [-2.505, 2.603, 12.895], [0.489, 1.643, 13.544], [0.068, 5.82, 14.516], [2.963, 5.763, 14.774], [-2.346, 5.004, 14.879], [-4.893, 2.428, 15.031], [-0.418, 3.288, 15.138], [2.727, 2.673, 15.379], [-1.848, 8.064, 15.586], [0.421, 2.276, 17.306], [3.53, 5.002, 17.175], [-5.866, 3.14, 17.301], [-2.854, 5.818, 17.265], [0.411, 5.456, 17.431], [-2.736, 2.662, 17.263], [-2.006, 4.95, 19.352], [-5.092, 2.269, 19.428], [-0.415, 3.134, 19.429], [2.867, 5.961, 19.302], [6.024, 5.42, 19.326], [2.778, 2.718, 19.391], [3.6, 4.999, 21.38], [0.348, 2.226, 21.529], [-2.722, 5.893, 21.449], [-5.985, 3.109, 21.513], [-2.786, 2.714, 21.519], [0.46, 5.436, 21.414]]}, "structure_relaxed_in_r2scan": {"lattice_angstrom": [[6.377, 5.523, 0.0], [-7.971, 2.761, 0.0], [0.134, -2.986, 37.251]], "species": ["Y", "Ga", "Y", "Ga", "Ga", "Ga", "Ga", "Y", "Y", "Ga", "Ga", "Ga", "Ga", "N", "N", "N", "N", "Ga", "N", "N", "Ga", "Ga", "Ga", "Ga", "Ga", "Ga", "N", "N", "N", "N", "Ga", "N", "N", "N", "Ga", "Ga", "Ga", "Ga", "Ga", "Ga", "Ga", "N", "N", "N", "N", "N", "N", "N", "Ga", "Ga", "Ga", "Ga", "Ga", "Ga", "Ga", "N", "N", "N", "N", "N", "N", "N", "Ga", "Ga", "Ga", "Ga", "Ga", "Ga", "Ga", "N", "N", "N", "N", "N", "N", "N", "Ga", "Ga", "Ga", "Ga", "Ga", "Ga", "Ga", "N", "N", "N", "N", "N", "N", "N", "Ga", "Ga", "Ga", "Ga", "Ga", "Ga", "Ga", "N", "N", "N", "N", "N", "N", "N", "Ga", "Ga", "Ga", "Ga", "Ga", "Ga", "Ga", "N", "N", "N", "N", "N", "N", "N", "Ga", "Ga", "Ga", "Ga", "Ga", "Ga", "Ga", "N", "N", "N", "N", "N", "N", "N", "Y", "Y", "Y", "Y", "Ga", "Ga", "Ga", "Ga", "Ga", "Ga", "Y", "Y", "Ga", "Ga", "Ga", "Ga", "Y", "Y", "Ga", "Ga", "Ga", "Ga", "Y", "Y", "Ga", "Ga", "Ga", "Ga", "Y", "Y"], "cartesian_positions_angstrom": [[2.649, 5.664, -13.995], [-3.598, 3.465, -13.68], [-0.574, 2.926, -13.848], [-2.039, 7.911, -13.666], [2.454, 2.424, -13.435], [-0.322, 6.144, -13.346], [-1.762, 0.962, -12.136], [-3.145, 5.715, -11.337], [-4.92, 2.711, -11.161], [-0.047, 5.571, -10.765], [1.563, 2.789, -10.818], [3.039, 5.459, -10.646], [-1.603, 2.954, -10.806], [-0.001, 3.74, -10.106], [-3.181, 3.737, -10.138], [-6.528, 3.787, -10.029], [3.119, 3.675, -10.04], [-0.23, 0.157, -10.33], [-1.544, 6.548, -10.006], [1.539, 6.368, -9.98], [-3.191, 3.699, -8.195], [-6.375, 3.704, -8.09], [3.183, 3.672, -8.111], [0.009, 3.688, -8.121], [-1.594, 6.43, -8.081], [1.574, 6.438, -8.063], [0.022, -0.009, -7.416], [-1.597, 2.759, -7.508], [-4.774, 2.776, -7.483], [3.19, 5.521, -7.457], [-1.581, 0.896, -8.123], [-3.197, 5.516, -7.466], [1.587, 2.773, -7.448], [-0.011, 5.507, -7.436], [-4.777, 2.768, -5.524], [-3.192, 5.516, -5.519], [-1.598, 2.761, -5.536], [-0.005, 5.516, -5.496], [0.006, -0.0, -5.484], [1.591, 2.768, -5.504], [3.193, 5.522, -5.506], [-6.368, 3.687, -4.863], [3.19, 3.682, -4.865], [-3.185, 3.679, -4.871], [-1.6, 6.438, -4.859], [-1.594, 0.927, -4.868], [-0.008, 3.676, -4.864], [1.594, 6.447, -4.871], [-6.377, 3.682, -2.917], [3.188, 3.682, -2.917], [-3.188, 3.682, -2.917], [-1.594, 6.443, -2.917], [-1.594, 0.92, -2.917], [0.0, 3.682, -2.917], [1.594, 6.443, -2.917], [-4.783, 2.761, -2.277], [-3.188, 5.522, -2.277], [-1.594, 2.761, -2.277], [0.0, 5.522, -2.277], [0.0, 0.0, -2.277], [1.594, 2.761, -2.277], [3.188, 5.522, -2.277], [-4.783, 2.761, -0.32], [-3.188, 5.522, -0.32], [-1.594, 2.761, -0.32], [0.0, 5.522, -0.32], [0.0, 0.0, -0.32], [1.594, 2.761, -0.32], [3.188, 5.522, -0.32], [-6.377, 3.682, 0.32], [3.188, 3.682, 0.32], [-3.188, 3.682, 0.32], [-1.594, 6.443, 0.32], [-1.594, 0.92, 0.32], [0.0, 3.682, 0.32], [1.594, 6.443, 0.32], [-6.377, 3.682, 2.277], [3.188, 3.682, 2.277], [-3.188, 3.682, 2.277], [-1.594, 6.443, 2.277], [-1.594, 0.92, 2.277], [0.0, 3.682, 2.277], [1.594, 6.443, 2.277], [-4.783, 2.761, 2.917], [-3.188, 5.522, 2.917], [-1.594, 2.761, 2.917], [0.0, 5.522, 2.917], [0.0, 0.0, 2.917], [1.594, 2.761, 2.917], [3.188, 5.522, 2.917], [-4.779, 2.762, 4.869], [-3.188, 5.525, 4.862], [-1.588, 2.764, 4.864], [-0.006, 5.519, 4.867], [-0.002, 0.0, 4.869], [1.598, 2.762, 4.873], [3.188, 5.518, 4.862], [-6.376, 3.681, 5.505], [3.197, 3.682, 5.518], [-3.179, 3.688, 5.503], [-1.6, 6.442, 5.513], [-1.602, 0.924, 5.499], [0.003, 3.682, 5.519], [1.592, 6.436, 5.495], [1.585, 6.425, 7.437], [-1.613, 0.928, 7.443], [-3.158, 3.688, 7.447], [-1.616, 6.443, 7.465], [-6.372, 3.68, 7.455], [0.008, 3.685, 7.478], [3.204, 3.681, 7.473], [-4.75, 2.748, 8.024], [-0.023, 0.009, 8.058], [1.615, 2.765, 8.084], [-0.02, 5.538, 8.098], [-1.583, 2.752, 8.112], [3.178, 5.524, 8.108], [-3.191, 5.511, 8.165], [-4.679, 2.752, 9.937], [-0.017, 0.062, 9.992], [-0.076, 5.558, 10.051], [1.641, 2.697, 10.029], [-1.54, 2.739, 10.077], [3.14, 5.577, 10.06], [-3.192, 5.442, 10.142], [-6.315, 3.62, 10.536], [0.044, 3.692, 10.663], [-3.146, 3.605, 10.805], [1.533, 6.45, 10.772], [-1.628, 6.536, 10.794], [-1.635, 0.9, 10.824], [3.187, 3.739, 10.85], [-6.011, 2.314, 12.4], [4.848, 4.569, 12.413], [1.311, 4.264, 12.443], [-2.477, 2.645, 13.012], [0.442, 1.663, 13.576], [-0.023, 5.846, 14.421], [3.004, 5.748, 14.804], [-2.353, 4.99, 15.015], [-4.91, 2.368, 15.132], [-0.411, 3.313, 15.21], [2.722, 2.604, 15.399], [-1.904, 8.102, 15.652], [0.394, 2.291, 17.369], [3.518, 5.01, 17.235], [-5.898, 3.139, 17.385], [-2.89, 5.81, 17.346], [0.398, 5.471, 17.384], [-2.749, 2.65, 17.338], [-1.983, 4.971, 19.409], [-5.177, 2.221, 19.502], [-0.433, 3.143, 19.508], [2.789, 5.938, 19.369], [5.969, 5.45, 19.343], [2.76, 2.716, 19.433], [3.572, 5.021, 21.44], [0.33, 2.242, 21.604], [-2.744, 5.907, 21.474], [-6.012, 3.105, 21.573], [-2.814, 2.716, 21.581], [0.425, 5.441, 21.559]]}}, {"contact_face": "(0001)", "contact_strains_percent": [1.0, 1.0], "area_angstrom2": 61.6, "formula": "Ga84N63Y17", "electron_barrier_eV": 0.55, "hole_barrier_eV": 2.61, "interface_energy_J_per_m2": 1.11, "rough_electron_barrier_at_the_opposite_face_eV": 1.21, "depth_of_the_deepest_atom_whose_bonding_differs_from_the_bulks_angstrom": 5.5, "k_mesh": [4, 4, 1], "largest_force_eV_per_angstrom": 0.229, "relaxation_settled": true, "thickest_mixed_layer_angstrom": 1.0, "contact_atoms": 41, "contact_atoms_over_3.6_angstrom_from_the_semiconductors": 31, "structure_from_the_learned_potential": {"lattice_angstrom": [[6.377, 5.523, 0.0], [-7.971, 2.761, 0.0], [-5.139, -2.428, 37.852]], "species": ["Ga", "Ga", "Ga", "Ga", "Ga", "Ga", "Ga", "Ga", "Y", "Y", "Y", "Y", "Ga", "N", "N", "N", "N", "N", "N", "N", "Ga", "Ga", "Ga", "Ga", "Ga", "Ga", "Ga", "N", "N", "N", "N", "N", "Ga", "N", "N", "Ga", "Ga", "Ga", "Ga", "Ga", "Ga", "Ga", "Ga", "Ga", "Ga", "N", "N", "N", "N", "N", "N", "N", "Ga", "Ga", "Ga", "Ga", "Ga", "Ga", "Ga", "N", "N", "N", "N", "N", "N", "N", "Ga", "Ga", "Ga", "Ga", "Ga", "Ga", "Ga", "N", "N", "N", "N", "N", "N", "N", "Ga", "Ga", "Ga", "Ga", "Ga", "Ga", "Ga", "N", "N", "N", "N", "N", "N", "N", "Ga", "Ga", "Ga", "Ga", "Ga", "Ga", "Ga", "N", "N", "N", "N", "N", "N", "N", "Ga", "Ga", "Ga", "Ga", "Ga", "Ga", "Ga", "N", "N", "N", "N", "N", "N", "N", "Ga", "Ga", "Ga", "Ga", "Ga", "Ga", "Y", "N", "N", "N", "N", "N", "N", "N", "Y", "Y", "Y", "Y", "Ga", "Ga", "Ga", "Ga", "Ga", "Ga", "Ga", "Ga", "Y", "Y", "Y", "Y", "Ga", "Ga", "Ga", "Ga", "Ga", "Ga", "Ga", "Ga", "Y", "Y", "Y", "Y"], "cartesian_positions_angstrom": [[-2.968, 6.891, -15.082], [-3.82, 4.575, -15.18], [-2.224, 2.629, -15.027], [1.052, 5.492, -14.81], [0.152, 3.214, -14.987], [-0.56, 7.331, -14.865], [-6.243, 4.18, -14.623], [3.494, 5.804, -14.139], [-4.437, 2.503, -13.079], [-1.642, 4.909, -12.963], [1.635, 3.146, -11.913], [6.208, 5.933, -11.92], [3.192, 5.963, -11.273], [-0.255, 4.071, -11.337], [-3.321, 4.006, -11.284], [-1.705, 6.616, -11.418], [1.557, 6.957, -11.107], [-6.513, 4.072, -10.518], [3.016, 4.2, -10.568], [-1.698, 1.254, -10.394], [-0.002, 5.91, -10.759], [-1.673, 3.185, -10.391], [-3.312, 5.9, -10.68], [-4.81, 3.206, -10.313], [-6.582, 4.133, -8.527], [3.0, 4.08, -8.574], [-1.685, 1.233, -8.415], [-0.016, 5.976, -8.854], [-3.226, 5.957, -8.771], [-1.634, 3.219, -8.361], [-4.793, 3.184, -8.284], [1.538, 3.106, -7.67], [-1.632, 6.843, -8.355], [-0.071, 0.317, -7.66], [3.107, 5.83, -7.652], [-0.105, 4.298, -7.767], [1.531, 6.817, -8.125], [-3.19, 4.302, -7.749], [-4.806, 2.75, -5.286], [-3.17, 5.481, -5.612], [-1.575, 2.756, -5.208], [-0.075, 5.487, -5.629], [0.0, 0.024, -5.624], [1.639, 2.832, -5.657], [3.17, 5.54, -5.626], [-6.38, 3.73, -4.994], [3.207, 3.713, -4.95], [-3.196, 3.628, -4.819], [-1.611, 6.484, -4.905], [-1.602, 0.901, -4.955], [0.032, 3.64, -4.848], [1.571, 6.42, -4.927], [-6.377, 3.682, -2.917], [3.188, 3.682, -2.917], [-3.188, 3.682, -2.917], [-1.594, 6.443, -2.917], [-1.594, 0.92, -2.917], [0.0, 3.682, -2.917], [1.594, 6.443, -2.917], [-4.783, 2.761, -2.277], [-3.188, 5.522, -2.277], [-1.594, 2.761, -2.277], [0.0, 5.522, -2.277], [0.0, 0.0, -2.277], [1.594, 2.761, -2.277], [3.188, 5.522, -2.277], [-4.783, 2.761, -0.32], [-3.188, 5.522, -0.32], [-1.594, 2.761, -0.32], [0.0, 5.522, -0.32], [0.0, 0.0, -0.32], [1.594, 2.761, -0.32], [3.188, 5.522, -0.32], [-6.377, 3.682, 0.32], [3.188, 3.682, 0.32], [-3.188, 3.682, 0.32], [-1.594, 6.443, 0.32], [-1.594, 0.92, 0.32], [0.0, 3.682, 0.32], [1.594, 6.443, 0.32], [-6.377, 3.682, 2.277], [3.188, 3.682, 2.277], [-3.188, 3.682, 2.277], [-1.594, 6.443, 2.277], [-1.594, 0.92, 2.277], [0.0, 3.682, 2.277], [1.594, 6.443, 2.277], [-4.783, 2.761, 2.917], [-3.188, 5.522, 2.917], [-1.594, 2.761, 2.917], [0.0, 5.522, 2.917], [0.0, 0.0, 2.917], [1.594, 2.761, 2.917], [3.188, 5.522, 2.917], [-4.785, 2.763, 4.87], [-3.182, 5.533, 4.86], [-1.58, 2.76, 4.865], [-0.003, 5.514, 4.86], [-0.011, 0.008, 4.864], [1.59, 2.771, 4.866], [3.194, 5.522, 4.859], [-6.393, 3.691, 5.487], [3.191, 3.684, 5.519], [-3.172, 3.69, 5.474], [-1.584, 6.451, 5.516], [-1.607, 0.924, 5.542], [0.001, 3.687, 5.551], [1.594, 6.425, 5.492], [-3.162, 3.682, 7.395], [1.591, 6.428, 7.419], [-6.39, 3.682, 7.422], [-1.567, 6.471, 7.45], [3.176, 3.678, 7.456], [-1.622, 0.934, 7.499], [0.006, 3.687, 7.513], [-4.772, 2.764, 7.926], [-3.168, 5.528, 8.064], [-0.019, 0.015, 8.122], [1.61, 2.738, 8.126], [0.009, 5.557, 8.181], [-1.607, 2.778, 8.162], [3.152, 5.508, 8.179], [-3.085, 5.558, 9.953], [6.264, 5.574, 10.062], [-0.034, 5.522, 10.141], [1.643, 2.654, 10.075], [-1.506, 2.812, 10.138], [3.167, 5.356, 10.134], [-4.639, 2.679, 10.116], [0.097, 3.667, 10.688], [-1.708, 0.942, 10.74], [3.25, 3.54, 10.829], [-1.596, 6.518, 10.854], [-6.496, 3.641, 10.833], [-2.95, 3.836, 10.958], [1.606, 6.182, 11.228], [-3.317, 5.327, 12.658], [1.037, 4.227, 12.629], [-2.721, 1.306, 12.738], [-6.725, 2.315, 12.645], [-0.14, 1.707, 14.501], [-4.244, 3.09, 14.614], [3.112, 4.501, 14.727], [-0.938, 5.708, 14.653], [2.217, 2.208, 14.946], [5.499, 4.911, 14.923], [-1.805, 3.448, 14.965], [1.427, 6.296, 15.09], [-6.545, 2.641, 16.865], [-2.514, 1.217, 16.881], [-3.325, 5.37, 16.841], [0.598, 3.958, 16.864], [1.442, 6.284, 19.036], [5.412, 4.902, 19.155], [-1.74, 3.531, 19.112], [2.241, 2.161, 19.013], [-4.13, 3.069, 18.749], [-0.161, 1.677, 18.777], [-0.959, 5.836, 18.768], [3.039, 4.455, 18.783], [-6.464, 2.649, 20.947], [-2.588, 1.305, 21.008], [-3.388, 5.292, 20.941], [0.664, 3.977, 20.975]]}, "structure_relaxed_in_r2scan": {"lattice_angstrom": [[6.377, 5.523, 0.0], [-7.971, 2.761, 0.0], [-5.238, -2.648, 37.949]], "species": ["Ga", "Ga", "Ga", "Ga", "Ga", "Ga", "Ga", "Ga", "Y", "Y", "Y", "Y", "Ga", "N", "N", "N", "N", "N", "N", "N", "Ga", "Ga", "Ga", "Ga", "Ga", "Ga", "Ga", "N", "N", "N", "N", "N", "Ga", "N", "N", "Ga", "Ga", "Ga", "Ga", "Ga", "Ga", "Ga", "Ga", "Ga", "Ga", "N", "N", "N", "N", "N", "N", "N", "Ga", "Ga", "Ga", "Ga", "Ga", "Ga", "Ga", "N", "N", "N", "N", "N", "N", "N", "Ga", "Ga", "Ga", "Ga", "Ga", "Ga", "Ga", "N", "N", "N", "N", "N", "N", "N", "Ga", "Ga", "Ga", "Ga", "Ga", "Ga", "Ga", "N", "N", "N", "N", "N", "N", "N", "Ga", "Ga", "Ga", "Ga", "Ga", "Ga", "Ga", "N", "N", "N", "N", "N", "N", "N", "Ga", "Ga", "Ga", "Ga", "Ga", "Ga", "Ga", "N", "N", "N", "N", "N", "N", "N", "Ga", "Ga", "Ga", "Ga", "Ga", "Ga", "Y", "N", "N", "N", "N", "N", "N", "N", "Y", "Y", "Y", "Y", "Ga", "Ga", "Ga", "Ga", "Ga", "Ga", "Ga", "Ga", "Y", "Y", "Y", "Y", "Ga", "Ga", "Ga", "Ga", "Ga", "Ga", "Ga", "Ga", "Y", "Y", "Y", "Y"], "cartesian_positions_angstrom": [[-2.866, 7.068, -15.136], [-3.723, 4.778, -15.239], [-2.11, 2.873, -15.185], [1.166, 5.686, -14.952], [0.256, 3.427, -14.962], [-0.468, 7.52, -15.007], [-6.152, 4.363, -14.702], [3.61, 6.039, -14.306], [-4.331, 2.664, -13.176], [-1.559, 5.152, -12.907], [1.708, 3.41, -11.947], [6.229, 6.186, -11.963], [3.204, 6.192, -11.179], [-0.168, 4.326, -11.313], [-3.212, 4.262, -11.416], [-1.62, 6.879, -11.403], [1.578, 7.18, -11.27], [-6.499, 4.329, -10.648], [3.073, 4.411, -10.55], [-1.655, 1.489, -10.405], [0.078, 6.159, -10.673], [-1.601, 3.426, -10.383], [-3.231, 6.142, -10.66], [-4.758, 3.457, -10.494], [-6.474, 4.367, -8.616], [3.078, 4.324, -8.533], [-1.635, 1.443, -8.392], [0.122, 6.257, -8.766], [-3.12, 6.208, -8.753], [-1.558, 3.453, -8.39], [-4.667, 3.512, -8.633], [1.609, 3.298, -7.679], [-1.528, 7.106, -8.395], [0.023, 0.567, -7.68], [3.185, 6.038, -7.618], [-0.012, 4.517, -7.751], [1.55, 7.283, -7.772], [-3.184, 4.492, -7.814], [-4.855, 2.664, -5.55], [-3.199, 5.467, -5.595], [-1.613, 2.78, -5.189], [-0.035, 5.513, -5.552], [0.036, 0.102, -5.606], [1.651, 2.846, -5.642], [3.168, 5.589, -5.612], [-6.369, 3.759, -4.917], [3.216, 3.735, -4.93], [-3.237, 3.622, -4.812], [-1.621, 6.511, -4.92], [-1.592, 0.922, -4.918], [0.015, 3.632, -4.845], [1.58, 6.364, -4.804], [-6.377, 3.682, -2.917], [3.188, 3.682, -2.917], [-3.188, 3.682, -2.917], [-1.594, 6.443, -2.917], [-1.594, 0.92, -2.917], [0.0, 3.682, -2.917], [1.594, 6.443, -2.917], [-4.783, 2.761, -2.277], [-3.188, 5.522, -2.277], [-1.594, 2.761, -2.277], [0.0, 5.522, -2.277], [0.0, 0.0, -2.277], [1.594, 2.761, -2.277], [3.188, 5.522, -2.277], [-4.783, 2.761, -0.32], [-3.188, 5.522, -0.32], [-1.594, 2.761, -0.32], [0.0, 5.522, -0.32], [0.0, 0.0, -0.32], [1.594, 2.761, -0.32], [3.188, 5.522, -0.32], [-6.377, 3.682, 0.32], [3.188, 3.682, 0.32], [-3.188, 3.682, 0.32], [-1.594, 6.443, 0.32], [-1.594, 0.92, 0.32], [0.0, 3.682, 0.32], [1.594, 6.443, 0.32], [-6.377, 3.682, 2.277], [3.188, 3.682, 2.277], [-3.188, 3.682, 2.277], [-1.594, 6.443, 2.277], [-1.594, 0.92, 2.277], [0.0, 3.682, 2.277], [1.594, 6.443, 2.277], [-4.783, 2.761, 2.917], [-3.188, 5.522, 2.917], [-1.594, 2.761, 2.917], [0.0, 5.522, 2.917], [0.0, 0.0, 2.917], [1.594, 2.761, 2.917], [3.188, 5.522, 2.917], [-4.786, 2.76, 4.872], [-3.183, 5.529, 4.864], [-1.584, 2.758, 4.87], [-0.001, 5.514, 4.863], [-0.01, 0.006, 4.868], [1.59, 2.766, 4.87], [3.191, 5.521, 4.863], [-6.388, 3.686, 5.491], [3.19, 3.683, 5.511], [-3.176, 3.687, 5.477], [-1.584, 6.448, 5.508], [-1.606, 0.921, 5.535], [0.002, 3.686, 5.543], [1.594, 6.428, 5.494], [-3.166, 3.676, 7.411], [1.59, 6.428, 7.434], [-6.385, 3.676, 7.439], [-1.567, 6.466, 7.452], [3.177, 3.679, 7.457], [-1.623, 0.93, 7.502], [0.008, 3.684, 7.515], [-4.771, 2.759, 7.968], [-3.169, 5.53, 8.046], [-0.02, 0.011, 8.11], [1.611, 2.738, 8.115], [0.008, 5.548, 8.168], [-1.6, 2.773, 8.143], [3.153, 5.504, 8.165], [-3.079, 5.562, 9.944], [6.262, 5.567, 10.066], [-0.032, 5.515, 10.155], [1.647, 2.655, 10.08], [-1.512, 2.804, 10.142], [3.15, 5.348, 10.145], [-4.625, 2.673, 10.18], [0.095, 3.656, 10.683], [-1.72, 0.939, 10.721], [3.26, 3.532, 10.807], [-1.592, 6.519, 10.831], [-6.504, 3.64, 10.814], [-2.936, 3.867, 10.909], [1.599, 6.146, 11.215], [-3.283, 5.356, 12.66], [0.975, 4.168, 12.666], [-2.653, 1.21, 12.78], [-6.726, 2.331, 12.663], [-0.138, 1.705, 14.631], [-4.198, 3.057, 14.544], [3.066, 4.453, 14.815], [-0.924, 5.723, 14.7], [2.238, 2.153, 14.883], [5.451, 4.89, 14.741], [-1.777, 3.462, 14.928], [1.444, 6.284, 15.076], [-6.564, 2.607, 16.836], [-2.497, 1.176, 16.879], [-3.34, 5.368, 16.841], [0.633, 3.947, 16.882], [1.444, 6.264, 18.916], [5.426, 4.88, 18.913], [-1.748, 3.502, 18.876], [2.246, 2.131, 18.864], [-4.136, 3.044, 18.877], [-0.158, 1.666, 18.947], [-0.954, 5.795, 18.889], [3.039, 4.428, 18.889], [-6.493, 2.596, 20.933], [-2.584, 1.231, 20.999], [-3.369, 5.31, 20.954], [0.682, 3.973, 21.021]]}}], "notes_on_the_results": {"notes": ["in cell 2 one or more of the contact's atoms have at least four N neighbours, as in their nitride, which the mixed layer's thickness can miss; the barrier is that of this reacted interface", "the search could add or remove atoms at the chemical potentials given, as if from a reservoir, and the interface energy includes what that gained; had the two crystals been their only source, with pure elements left over, the same cells would give 1.95 J/m², or less if those elements reacted in turn"]}, "run_times": ["structure search with the learned potential PET-MAD, 4 runs (122 to 192 atoms): 616 to 889 s each on 16 vCPUs (AMD EPYC).", "r²SCAN relaxation in our DFT code, 2 runs (162 to 164 atoms): 289 to 808 s each on 16 vCPUs (AMD EPYC, Intel Xeon).", "r²SCAN single point in our DFT code (162 atoms): 976 s on 16 vCPUs (AMD EPYC).", "r²SCAN single point in our DFT code (164 atoms): 184 s on 16 vCPUs (AMD EPYC)."]}